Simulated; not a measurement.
{"formula": "LiTlCd2Br6", "space_group": "C2/c", "property": "electric field gradients and quadrupole couplings", "method": {"name": "r²SCAN+rVV10", "program": "dft", "known_error": "In our tests on 74 crystals, 83 quadrupole couplings of various elements lay typically 10% from the measured ones, and within 25% four times in five, though small ones can be far off."}, "notes": ["The gradients are for atoms at rest. Vzz is the tensor's principal value of largest size. A coupling is the size of eQVzz/h, for the isotope's tabulated quadrupole moment Q (Stone, IAEA, INDC(NDS)-0833, 2021). A site's number counts its element's sites in the structure's order.", "Spin–orbit coupling is left out, which can move the gradients at and beside Tl. In our tests it moved some heavy elements' by next to nothing, and Bi's in Bi₂Se₃ by over half.", "We haven't compared a gradient at Tl with measurement, so the known error doesn't cover it.", "The remaining notes are on the crystal's structure and ground state.", "Without spin–orbit coupling, the gap in r²SCAN+rVV10 of a halide of Tl or Pb is typically about 10% too narrow."], "caution": "Some of these results are doubtful; see the notes after them.", "structure": {"cell": {"a": 14.273, "b": 12.453, "c": 7.903, "beta": 111.02}, "sites": [["Li", "4e", 0, 0.1797, 0.25], ["Tl", "4e", 0, 0.8421, 0.25], ["Cd", "8f", 0.1874, 0.4315, 0.704], ["Br", "8f", 0.1179, 0.0551, 0.1544], ["Br", "8f", 0.1292, 0.2555, 0.5245], ["Br", "8f", 0.1231, 0.4056, 0.9792]], "relaxed_in": "r²SCAN+rVV10", "starting_structure": "a calculated one from the Alexandria database"}, "values": {"sites": {"Li": {"Vzz_1e21_V_per_m2": -0.053, "asymmetry": 0.15, "isotope": "7Li", "quadrupole_coupling_size_MHz": 0.052, "highest_NQR_line_MHz": 0.026}, "Tl": {"Vzz_1e21_V_per_m2": -9.91, "asymmetry": 0.33}, "Cd": {"Vzz_1e21_V_per_m2": 3.53, "asymmetry": 0.8}, "Br1": {"Vzz_1e21_V_per_m2": 21.8, "asymmetry": 0.18, "Vzz_axis": "towards a neighbouring Cd", "isotope": "79Br", "quadrupole_coupling_size_MHz": 163, "highest_NQR_line_MHz": 81.8}, "Br2": {"Vzz_1e21_V_per_m2": 23.9, "asymmetry": 0.2, "Vzz_axis": "towards a neighbouring Cd", "isotope": "79Br", "quadrupole_coupling_size_MHz": 179, "highest_NQR_line_MHz": 90.0}, "Br3": {"Vzz_1e21_V_per_m2": -23.9, "asymmetry": 0.7, "Vzz_axis": "at 90° to its shortest bond (to Cd)", "isotope": "79Br", "quadrupole_coupling_size_MHz": 179, "highest_NQR_line_MHz": 96.2}}}, "ground_state": {"method": "r²SCAN+rVV10", "program": "dft", "energy_above_hull_meV_per_atom": 100, "magnetic_order": "none"}, "notes_on_the_results": {"notes": ["By Löwdin's projections, Br1's p orbital along the axis of Vzz holds 1.78 electrons, and the two across it 1.90 each on average; Br2's p orbital along the axis of Vzz holds 1.79 electrons, and the two across it 1.92 each on average; Br3's p orbital along the axis of Vzz holds 1.98 electrons, and the two across it 1.81 each on average. These counts move charge from anions to cations, so they compare only between sites with like neighbours, and to about 0.03 electron. In our tests an imbalance of under 0.2 electron followed the gradient poorly.", "Where the asymmetry is near 1, Vzz's sign and axis say little."]}, "run_times": {"this_property": ["r²SCAN+rVV10 single point with electric field gradients (20 atoms, 60 k-points): 25 s on 16 vCPUs (Intel Xeon).", "r²SCAN+rVV10 single point (20 atoms, 60 k-points): 35 s on 16 vCPUs (AMD EPYC).", "Together these used 16 vCPU-minutes."]}}